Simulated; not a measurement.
{"formula": "C12H28N6NiS2", "space_group": "P-1", "property": "orbital make-up of the electronic states", "method": {"name": "r²SCAN+rVV10, with Löwdin's projections of the states", "program": "our DFT code", "known_error": "In our tests on 61 crystals, our DFT code and VASP agreed within 0.05 eV on a centre and 1 point on a share nine times in ten, but another choice of orbitals often changes a share by 10 to 60% of itself, and typically moves a centre by 0.1 eV, or by 0.3 for an early metal's d and 0.7 for a metal's p."}, "notes": ["Our DFT code projects the states on free atoms' orbitals, made orthogonal by Löwdin's method, and our own script averages over energy, so counts and shares are approximate.", "A shell's centre is the mean energy of the middle 80% of its filled states, over all its element's atoms, and its marks are the means around their 10% and 90% points. Its count includes its share of the bonds, so a formally empty shell has one too.", "Energies are from the valence-band top, and states are counted down to −12 eV. A shell may have gaps between its marks, so its centre is a mean and needn't be a level. Weight in a distant band can pull a mark far out, and the centre too.", "The shares of the highest filled and the lowest empty state are means over any states that are degenerate with them. Those within 0.3 eV can differ, since a flatter band nearby can outweigh that state.", "The rest of the states lies in shells that aren't named, such as most elements' outer s, or in no orbital, as between the atoms. Most metals' empty p shells aren't projected on, so their neighbours' counts and shares take in part of that weight.", "The remaining notes are on the crystal's structure and ground state.", "Without a U, the gap in r²SCAN+rVV10 of a compound with moments on an open d shell can be several times too narrow.", "r²SCAN+rVV10 can choose the wrong magnetic order, or give one to a crystal that really has none."], "caution": "Some of these results are doubtful; see the notes after them.", "values": {"filled_shells": {"N 2p": {"electrons_per_atom": 3.7, "centre_eV": -5.01, "lower_mark_eV": -8.4, "upper_mark_eV": -1.2}, "H 1s": {"electrons_per_atom": 0.7, "centre_eV": -5.94, "lower_mark_eV": -10.1, "upper_mark_eV": -3.2}, "Ni 3d": {"electrons_per_atom": 8.3, "centre_eV": -1.79, "lower_mark_eV": -4.4, "upper_mark_eV": -0.5}, "C 2p": {"electrons_per_atom": 2.9, "centre_eV": -5.61, "lower_mark_eV": -8.6, "upper_mark_eV": -3.7}, "S 3p": {"electrons_per_atom": 4.4, "centre_eV": -2.42, "lower_mark_eV": -6.4, "upper_mark_eV": -0.7}}, "shares_within_0.3_eV_of_the_valence_band_top_percent": {"N 2p": 40, "Ni 3d": 34, "S 3p": 7, "H 1s": 6, "C 2p": 4, "the rest": 9}, "shares_within_0.3_eV_of_the_conduction_band_bottom_percent": {"Ni 3d": 76, "N 2p": 11, "H 1s": 3, "C 2p": 3, "S 3p": 1, "the rest": 6}, "shares_of_the_highest_filled_state_percent": {"N 2p": 40, "Ni 3d": 33, "S 3p": 10, "H 1s": 5, "C 2p": 3, "the rest": 8}, "shares_of_the_lowest_empty_state_percent": {"Ni 3d": 77, "N 2p": 10, "H 1s": 3, "C 2p": 3, "S 3p": 1, "the rest": 7}, "other_spins_edge_below_the_valence_band_top_eV": 0.44, "other_spins_edge_above_the_conduction_band_bottom_eV": 1.84, "top_and_bottom_have_opposite_spins": true}, "structure": {"cell": {"a": 6.819, "b": 7.492, "c": 9.441, "alpha": 105.22, "beta": 105.84, "gamma": 105.49}, "sites": [["N", "2i", 0.0377, 0.7273, 0.973], ["N", "2i", 0.1807, 0.1117, 0.2762], ["N", "2i", 0.2752, 0.1113, 0.9614], ["H", "2i", -0.0106, 0.8569, 0.3012], ["H", "2i", 0.0717, 0.8477, 0.6513], ["H", "2i", 0.0458, 0.5196, 0.4063], ["H", "2i", 0.1315, 0.502, 0.8527], ["H", "2i", 0.1063, 0.3683, 0.0346], ["H", "2i", 0.1544, 0.744, 0.0747], ["H", "2i", 0.1941, 0.2984, 0.4907], ["H", "2i", 0.2516, 0.7399, 0.8519], ["H", "2i", 0.2346, 1.0095, 0.4674], ["H", "2i", 0.2505, 0.8587, 0.2962], ["H", "2i", 0.2371, 0.5073, 0.3177], ["H", "2i", 0.4403, 0.3382, 0.2713], ["H", "2i", 0.4797, 0.1121, 0.2569], ["H", "2i", 0.5046, 0.2728, 0.4431], ["Ni", "1a", 0, 0, 0], ["C", "2i", 0.0985, 0.6342, 0.842], ["C", "2i", 0.079, 0.4201, 0.3159], ["C", "2i", 0.0925, 0.2446, 0.3642], ["C", "2i", 0.1612, 0.9484, 0.3377], ["C", "2i", 0.3695, 0.1985, 0.8983], ["C", "2i", 0.4151, 0.2161, 0.3147], ["S", "2i", 0.509, 0.6846, 0.1948]], "relaxed_in": "r²SCAN+rVV10", "starting_structure": "a measured one from the Crystallography Open Database"}, "ground_state": {"method": "r²SCAN+rVV10", "program": "our DFT code", "energy_above_hull_meV_per_atom": 129, "magnetic_order": "ferromagnetic", "kind_of_order_is_decided_in_this_method": false}, "notes_on_the_results": {"notes": ["What a shell has below the lowest energy that is counted, as in the 2s bands of N, O and F, is left out, so its count can be short. That limit may run through a band here, so the marks and centres of H 1s may depend on it.", "The remaining notes are on the crystal's structure and ground state.", "The crystal's relaxation moved far from the starting structure.", "Its volume ends 11% smaller and its cell's b ends 9% shorter than in the measured structure from which it began. The calculation leaves out thermal and zero-point expansion.", "The magnetic order is undecided, since the lowest states are too close to rank with confidence.", "The gap depends on the order: in r²SCAN+rVV10 and on the same k-points, another state, with opposed spins and no net moment, has a gap that is 0.08 eV wider."]}, "run_times": {"this_property": ["Our DFT code, r²SCAN+rVV10 single point with density of states (49 atoms, 48 k-points, 567-point k-mesh for the density of states, spin-polarised): 2.4 min on 16 vCPUs (AMD EPYC)."]}}